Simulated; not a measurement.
{"formula": "Sr2SeS", "space_group": "R-3m", "property": "electric field gradients and quadrupole couplings", "method": {"name": "r²SCAN+rVV10", "program": "dft", "known_error": "In our tests on 74 crystals, 83 quadrupole couplings of various elements lay typically 10% from the measured ones, and within 25% four times in five, though small ones can be far off."}, "notes": ["The gradients are for atoms at rest. Vzz is the tensor's principal value of largest size. A coupling is the size of eQVzz/h, for the isotope's tabulated quadrupole moment Q (Stone, IAEA, INDC(NDS)-0833, 2021).", "The remaining notes are on the crystal's structure and ground state.", "The gap in r²SCAN+rVV10 is typically 20 to 30% too narrow, by our tests."], "structure": {"cell": {"a": 4.332, "c": 21.243}, "sites": [["Sr", "6c", 0, 0, 0.2473], ["Se", "3a", 0, 0, 0], ["S", "3b", 0, 0, 0.5]], "relaxed_in": "r²SCAN+rVV10", "starting_structure": "a calculated one from the Materials Project"}, "values": {"sites": {"Sr": {"Vzz_1e21_V_per_m2": 0.045, "asymmetry": 0.0, "isotope": "87Sr", "quadrupole_coupling_size_MHz": 0.332, "highest_NQR_line_MHz": 0.055}, "Se": {"Vzz_1e21_V_per_m2": 1.27, "asymmetry": 0.0}, "S": {"Vzz_1e21_V_per_m2": -0.52, "asymmetry": 0.0, "Vzz_axis": "along c", "isotope": "33S", "quadrupole_coupling_size_MHz": 0.869, "highest_NQR_line_MHz": 0.435}}}, "ground_state": {"method": "r²SCAN+rVV10", "program": "dft", "energy_above_hull_meV_per_atom": 6, "magnetic_order": "none"}, "notes_on_the_results": {"notes": ["By Löwdin's projections, S's p orbital along the axis of Vzz holds 1.62 electrons, and the two across it 1.61 each on average. These counts move charge from anions to cations, so they compare only between sites with like neighbours, and to about 0.03 electron. In our tests an imbalance of under 0.2 electron followed the gradient poorly."]}, "run_times": {"this_property": ["r²SCAN+rVV10 single point with electric field gradients (4 atoms, 392 k-points): 7 s on 4 vCPUs (AMD EPYC).", "r²SCAN+rVV10 single point (4 atoms, 392 k-points): 9 s on 4 vCPUs (AMD EPYC).", "Together these used 64 vCPU-seconds."]}}